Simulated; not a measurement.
{"formula": "Bi2Te3", "space_group": "P-3m1", "property": "band gap", "method": {"name": "HSE06, without phonons or spin–orbit coupling, but for the values that name the coupling", "program": "dft", "known_error": "In our tests on 56 compounds of Tl, Pb or Bi, HSE06 without spin–orbit coupling missed the measured gap by 0.5 eV on average, and was usually too wide."}, "notes": ["The change that spin–orbit coupling makes to the gap is from HSE06 made self-consistent with it.", "The gap with the coupling is the one to compare with measurement.", "In our tests on 16 gaps under 4 eV, HSE06 with the coupling was 0.2 eV narrower than measured on average, and it can be 1 eV narrower in an ionic crystal.", "The remaining notes are on the crystal's structure and ground state.", "The ground state's two gaps alone don't show whether spin–orbit coupling has inverted the bands."], "caution": "Some of these results are doubtful; see the notes after them.", "structure": {"cell": {"a": 4.376, "c": 10.745}, "sites": [["Bi", "2d", "1/3", "2/3", 0.1907], ["Te", "1a", 0, 0, 0], ["Te", "2d", "1/3", "2/3", 0.6492]], "relaxed_in": "r²SCAN+rVV10", "starting_structure": "a calculated one from the Alexandria database"}, "values": {"band_gap_eV": 1.02, "gap_type": "direct", "valence_top_at": "Γ", "conduction_bottom_at": "Γ", "least_direct_gap_eV": 1.02, "band_gap_with_spin_orbit_eV": 0.12, "gap_type_with_spin_orbit": "indirect, but nearly direct", "least_direct_gap_with_spin_orbit_eV": 0.13}, "measured": ["Measured on Bi2Te3 (R-3m): band gap 0.15 eV (300 K).", "Measured on Bi2Te3 (rhombohedral, R-3m): band gap 0.14 eV.", "Measured on Bi2Te3 (rhombohedral tetradymite, R-3m): band gap 0.13 eV (earlier experiments).", "Measured on Bi2Te3 (R-3m): smallest direct gap 0.18 eV."], "ground_state": {"method": "r²SCAN+rVV10", "program": "dft", "energy_above_hull_meV_per_atom": 0, "band_gap_eV": 0.86, "band_gap_with_spin_orbit_eV": 0.1, "magnetic_order": "none"}, "notes_on_the_results": {"notes": ["In so narrow a gap the coupling may have inverted the bands, which this calculation doesn't check.", "The remaining notes are on the crystal's structure and ground state.", "The crystal's relaxation began in space group C2/m with 5 atoms in the primitive cell, and ended within 0.03 Å of the higher symmetry of space group P-3m1."]}, "run_times": {"this_property": ["HSE06 single point with band energies, 2 runs (5 atoms): 13 s (54 k-points, bands at 9 k-points) and 15 s (72 k-points, bands at 5 k-points) on 16 vCPUs (AMD EPYC).", "HSE06+SOC single point with band energies, 7 runs (5 atoms, 54 k-points): from 94 s (bands at 4 k-points) to 1.9 min (bands at 10 k-points) on 16 vCPUs (AMD EPYC), summing to 12 min.", "Together these used 3.3 vCPU-hours."]}}